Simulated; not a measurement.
{"formula": "BaAgZnBi2", "space_group": "I-4m2", "property": "orbital make-up of the electronic states", "method": {"name": "r²SCAN+rVV10, with Löwdin's projections of the states", "program": "our DFT code", "known_error": "In our tests on 61 crystals, our DFT code and VASP agreed within 0.05 eV on a centre and 1 point on a share nine times in ten, but another choice of orbitals often changes a share by 10 to 60% of itself, and typically moves a centre by 0.1 eV, or by 0.3 for an early metal's d and 0.7 for a metal's p."}, "notes": ["Our DFT code projects the states on free atoms' orbitals, made orthogonal by Löwdin's method, and our own script averages over energy, so counts and shares are approximate.", "A shell's centre is the mean energy of the middle 80% of its filled states, over all its element's atoms, and its marks are the means around their 10% and 90% points. Its count includes its share of the bonds, so a formally empty shell has one too.", "In our tests against measurement (in arXiv:1505.05245 and arXiv:2007.11150), r²SCAN put the d states of Zn and Cd 1.6 to 3.2 eV too high.", "Energies are from the Fermi level, and states are counted down to −12 eV, or −17 for Ba 5p, Zn 3d, Bi 6s and Bi 6p. A shell may have gaps between its marks, so its centre is a mean and needn't be a level. Weight in a distant band can pull a mark far out, and the centre too.", "Densities of states are of both spins, and are converged to about 5%, except beside narrow peaks and in dips. Those at the Fermi level are averaged over about 0.1 eV, so beside a steep edge they take in its tail.", "The rest of the states lies in shells that aren't named, such as most elements' outer s, or in no orbital, as between the atoms. Most metals' empty p shells aren't projected on, so their neighbours' counts and shares take in part of that weight.", "The empty d shell of Ba is projected on for the shares, and not for the counts.", "The d shell of Ba is wide enough to take in part of the neighbours' states, so its weight at the Fermi level can be too high.", "These states are calculated without spin–orbit coupling, which would split Ba 5p and Bi 6p."], "values": {"filled_shells": {"Ba 5p": {"electrons_per_atom": 6.0, "centre_eV": -14.17, "lower_mark_eV": -14.3, "upper_mark_eV": -13.8}, "Ag 4d": {"electrons_per_atom": 9.9, "centre_eV": -4.85, "lower_mark_eV": -5.3, "upper_mark_eV": -3.7}, "Zn 3d": {"electrons_per_atom": 10.0, "centre_eV": -7.51, "lower_mark_eV": -7.6, "upper_mark_eV": -7.4}, "Bi 6s": {"electrons_per_atom": 1.9, "centre_eV": -11.06, "lower_mark_eV": -11.7, "upper_mark_eV": -7.0}, "Bi 6p": {"electrons_per_atom": 4.3, "centre_eV": -2.51, "lower_mark_eV": -5.3, "upper_mark_eV": -0.5}}, "states_at_the_fermi_level_per_eV_per_atom": 0.35, "mean_states_per_eV_per_atom_in_ranges_from_the_fermi_level": {"−1.5 to 0 eV": 0.43, "−0.3 to 0 eV": 0.41, "0 to 0.3 eV": 0.32, "0 to 1.5 eV": 0.24}, "shares_at_the_fermi_level_percent": {"Bi 6p": 68, "Ba 5d": 14, "Ag 4d": 5, "Bi 6s": 2, "Zn 3d": 1, "the rest": 10}, "states_at_the_fermi_level_per_eV_per_atom_of_its_element": {"Ba 5d": 0.25, "Ag 4d": 0.089, "Zn 3d": 0.01, "Bi 6s": 0.014, "Bi 6p": 0.6}}, "structure": {"cell": {"a": 4.624, "c": 13.519}, "sites": [["Ba", "2a", 0, 0, 0], ["Ag", "2c", 0, 0.5, 0.25], ["Zn", "2d", 0, 0.5, 0.75], ["Bi", "4e", 0, 0, 0.3749]], "relaxed_in": "r²SCAN+rVV10", "starting_structure": "a calculated one from the Alexandria database"}, "ground_state": {"method": "r²SCAN+rVV10", "program": "our DFT code", "energy_above_hull_meV_per_atom": 95, "magnetic_order": "none"}, "notes_on_the_results": {"notes": ["Within 1.5 eV of the Fermi level the density of states, per eV and atom and averaged over about 0.1 eV, is highest (0.58) at the lower end of that range. Within 1.5 eV of the Fermi level it is lowest (0.12) at +0.70 eV.", "The remaining notes are on the crystal's structure and ground state.", "Spin–orbit coupling takes the ground state's density of states at the Fermi level from 0.35 to 0.27 per eV per atom."]}, "run_times": {"this_property": ["Our DFT code, r²SCAN+rVV10 single point with density of states, 2 runs (5 atoms, 8×8×8 k-mesh, 15×15×15 k-mesh for the density of states): 21 to 26 s each on 16 vCPUs (AMD EPYC).", "Of these, the runs added for the analysis of the shells (methods run: r²SCAN+rVV10) used 5.6 vCPU-minutes.", "Of these, the runs added for the analysis of the Fermi level (methods run: r²SCAN+rVV10) used 6.9 vCPU-minutes.", "A calculation may also rest on runs that weren't added for it."]}}